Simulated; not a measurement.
{"formula": "Ca4BiSbS", "space_group": "I4mm", "property": "Mössbauer parameters", "of": {"nucleus": "121Sb"}, "method": {"name": "r²SCAN+rVV10", "program": "dft", "known_error": "In our tests its isomer shifts missed 16 measured ones by 0.5 mm/s on average, and its quadrupole couplings missed 83 measured ones of various elements, three of them Sb's, by 10% in the median."}, "notes": ["The parameters are for atoms at rest. Velocities are for the γ ray of 37.13 keV. The coupling is eQVzz, for the ground level's tabulated quadrupole moment Q of −543 mb (Stone, IAEA, INDC(NDS)-0833, 2021).", "The isomer shift is against InSb, from the density at the nucleus by a straight line that is fitted to the measured shifts of 16 sites. In our tests that line put InSb itself at +0.47 mm/s, and not at zero. How well it ranks similar crystals hasn't been tested.", "Spin–orbit coupling is left out, which can move the gradients at and beside Bi and Sb. In our tests it moved some heavy elements' by next to nothing, and Bi's in Bi₂Se₃ by over half.", "The remaining notes are on the crystal's structure and ground state.", "Without spin–orbit coupling, the gap in r²SCAN+rVV10 of a compound of Pb, Bi or Po can be far wider than the real one, as it is in PbTe and Bi₂Te₃.", "With spin–orbit coupling a gap in r²SCAN+rVV10 is usually too narrow, so it needn't be nearer the real one than the gap without."], "values": {"sites": {"Sb": {"isomer_shift_mm_per_s": 1.39, "quadrupole_coupling_mm_per_s": 5.05, "Vzz_1e21_V_per_m2": -11.5, "asymmetry": 0, "Vzz_axis": "along c (towards a neighbouring Ca)"}}}, "structure": {"cell": {"a": 5.139, "c": 16.438}, "sites": [["Ca", "2a", 0, 0, 0], ["Ca", "2a", 0, 0, 0.3494], ["Ca", "4b", 0, 0.5, 0.1721], ["Bi", "2a", 0, 0, 0.8096], ["Sb", "2a", 0, 0, 0.539], ["S", "2a", 0, 0, 0.1741]], "relaxed_in": "r²SCAN+rVV10", "starting_structure": "a calculated one from the Open Quantum Materials Database"}, "ground_state": {"method": "r²SCAN+rVV10", "program": "dft", "energy_above_hull_meV_per_atom": 81, "magnetic_order": "none"}, "notes_on_the_results": {"notes": ["By Löwdin's projections, Sb's valence shell holds 1.63 s and 4.32 p electrons, of which the p orbital along the axis of Vzz holds 1.47 electrons, and the two across it 1.42 each on average. These counts move charge from anions to cations, so they compare only between sites with like neighbours, and to about 0.03 electron. In our tests an imbalance of under 0.2 electron followed the gradient poorly. In a few test crystals an s electron was worth about −19 mm/s of shift, and a p electron +1."]}, "run_times": {"this_property": ["r²SCAN+rVV10 single point with electric field gradients (7 atoms, 200 k-points): 22 s on 4 vCPUs (AMD EPYC).", "r²SCAN+rVV10 single point (7 atoms, 200 k-points): 22 s on 4 vCPUs (AMD EPYC).", "Together these used 2.9 vCPU-minutes."]}}